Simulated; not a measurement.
{"formula": "CaCo2Ga2B", "space_group": "P4/mmm", "property": "optical response and colour of a metal", "method": {"name": "r²SCAN", "program": "dft", "known_error": "In our tests on 21 metals, its reflectance near 633 nm missed the measured one by 4 percentage points in the median, but by 19 to 28 in copper, TiN and AuAl₂, and in an earlier test by 38 in VN."}, "notes": ["The spectrum is that of independent particles, without local fields or spin–orbit coupling. The free electrons' damping isn't calculated, but taken as 0.1 eV. The transitions between bands are smeared by 0.1 eV, and their lifetimes, which would smooth peaks and dips, are left out.", "A reflectance is a flat surface's at normal incidence, and the colour is that of its mirror reflection in daylight. They and ε are means over polarisations. The film is free-standing and has that mean ε, and the sunlight is AM1.5G. The sphere is far smaller than the wavelength, and a value for a range is a mean over photon energy. The dip is the lowest clear local minimum from 390 to 750 nm, and its place is only rough.", "These are the figures of the magnetic order that is given, and can change much with that order. The plasma energy and colour can be far off if the moments are false.", "The lowest plasmon is taken as the first energy at which ε₁ rises through zero with an ε₂ under 2, or under 5 if that zero is sharp. The strongest peak of energy loss can lie far higher. Over 8 eV ε₁ often grazes zero, so the plasmon can be many eV wide, and another zero could have counted. Its energy hasn't been tested against measurement.", "The remaining notes are on the crystal's structure and ground state.", "r²SCAN puts the magnetic metals Cr, Fe and Co too low in energy beside many of their compounds, so one that has been made can seem unstable, most of all where that element is among its competing phases.", "r²SCAN can give a metal moments that are too large, or that the real one lacks, and can choose the wrong order."], "structure": {"cell": {"a": 3.917, "c": 5.527}, "sites": [["Ca", "1a", 0, 0, 0], ["Co", "2e", 0, 0.5, 0.5], ["Ga", "2h", 0.5, 0.5, 0.2374], ["B", "1b", 0, 0, 0.5]], "relaxed_in": "r²SCAN", "starting_structure": "a calculated one from the Alexandria database"}, "values": {"unscreened_plasma_energy_of_free_electrons_eV": 3.18, "least_unscreened_plasma_energy_over_polarisations_eV": 1.54, "polarisation_of_plasmon_and_onset": "across c", "lowest_plasmon_eV": 14.91, "interband_onset_eV": null, "reflectance_percent": {"450 nm": 39, "550 nm": 36, "633 nm": 42, "650 nm": 43}, "permittivity_at_633_nm": {"ε1": 1.5, "ε2": 11}, "dip_in_reflectance": {"wavelength_nm": 490, "reflectance_percent": 32}, "interband_ε2": {"0.5 eV": 36, "0.75 eV": 35, "1 eV": 35, "1.25 eV": 19, "1.5 eV": 14, "2 eV": 11, "3 eV": 14, "5 eV": 9.7}, "colour_CIELAB": {"L*": 67, "a*": 7, "b*": -2, "C*": 8}, "sunlight_absorbed_by_an_opaque_piece_percent": 51, "daylight_through_a_10_nm_film_percent": 43, "width_of_hyperbolic_range_eV": 0.0, "absorption_of_a_small_sphere_in_water_um2_per_um3": {"400 to 700 nm": 15, "700 to 1350 nm": 8.0}, "mean_interband_ε2_from_800_to_2500_nm": 27}, "ground_state": {"method": "r²SCAN", "program": "dft", "energy_above_hull_meV_per_atom": 57, "magnetic_order": "antiferromagnetic"}, "notes_on_the_results": {"notes": ["The free electrons' plasma energy is 3.18 eV (3.7 across c and 1.5 along c). The plasmon is given for light polarised across c, where the crystal conducts best. That polarisation's ε₁ first rises through zero at 0.80 eV, but with an ε₂ of 35 that is too damped to count as a plasmon. The lowest zero that is sharp, or has little loss, is the plasmon at 14.91 eV.", "Up to 8 eV, the mean ε₂ of the transitions between bands has a local peak of 15 at 2.9 eV. For light polarised across c, the ε₂ of the transitions between bands is already over 1 at 0.3 eV, the lowest energy that is looked at, so no onset is given. A clear window, in which it stays under 1 just above the plasmon, is looked for only where the plasmon lies under 5 eV.", "At 633 nm, by axis, ε is −0.14 + 11i across c and 4.8 + 11i along c. Depending on the polarisation, it reflects 44% across c and 38% along c, a contrast of 7 points by the unrounded values.", "Between 0.5 and 5 eV, a small sphere of it in water absorbs with its most prominent peak at 2.12 eV, where its cross-section for each volume is 17 μm² per μm³ and ε is 0.82 + 9.5i for the polarisation that absorbs most. By 5 eV that cross-section has risen further, to 52. The sphere's plasmon needs ε₁ near −3.5 and a small ε₂.", "From 0.3 eV, the lowest energy that is looked at, to 0.80 eV, ε₁ is negative for one polarisation and positive for another, and that is the widest of several such stretches. But to count as hyperbolic it has to be larger in size than ε₂ in both, and no such range is 0.05 eV wide. Within that stretch it comes nearest at 0.34 eV, where ε is −88 + 74i across c and 29 + 60i along c."]}, "run_times": {"this_property": ["r²SCAN single point with independent-particle optics (12 atoms, 800 k-points, 400-point k-mesh for the optics, 159 bands, k·p interpolation between the k-points, spin-polarised): 86 s on 16 vCPUs (AMD EPYC)."]}}